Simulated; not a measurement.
{"formula": "Gd2V2O7", "space_group": "P-1", "property": "Bader charges", "method": {"name": "r²SCAN+U (U = 1 eV on V), with Bader's analysis of the density", "program": "our DFT code", "known_error": "In our tests on over 100 crystals, our DFT code's and VASP's mean charges of an element differed by 0.01 e in the median, and by about 0.3 e at most, in perchlorates, where our DFT code's match a calculation with all the electrons."}, "notes": ["Sites are numbered by element in the order of the structure's list, and are given only where an element's atoms differ by 0.05 e or more.", "A Bader charge is not an oxidation state: in a salt it's usually smaller, and in an alloy it also counts how the atoms share the space.", "Our own script averages the atoms' charges, and gives any maximum of the density on a bond between two like atoms of a non-metal or metalloid to those atoms.", "The remaining notes are on the crystal's structure and ground state.", "In our tests on oxides, the gap in r²SCAN with a U missed measured ones by 0.5 eV on average, and was about as often too wide as too narrow.", "r²SCAN+U can choose the wrong magnetic order, or give one to a crystal that really has none."], "caution": "The crystal's structure or ground state is in some doubt; see the notes after the results.", "structure": {"cell": {"a": 6.733, "b": 6.869, "c": 6.933, "alpha": 87.02, "beta": 63.43, "gamma": 85.34}, "sites": [["Gd", "2i", 0.2224, 0.4093, 0.2227], ["Gd", "2i", 0.2437, 0.8452, 0.828], ["V", "2i", 0.2242, 0.9274, 0.3469], ["V", "2i", 0.3111, 0.3368, 0.7076], ["O", "2i", 0.0195, 0.8854, 0.6382], ["O", "2i", 0.1408, 0.1819, 0.9313], ["O", "2i", 0.1528, 0.4633, 0.5912], ["O", "2i", 0.2327, 0.7594, 0.1743], ["O", "2i", 0.3791, 0.5154, 0.8524], ["O", "2i", 0.403, 0.1312, 0.236], ["O", "2i", 0.4451, 0.8099, 0.445]], "relaxed_in": "r²SCAN+U (U = 1 eV on V)", "starting_structure": "a calculated one from the Alexandria database"}, "values": {"mean_charges_e": {"Gd": 2.22, "V": 2.11, "O": -1.24}, "charges_of_unlike_sites_e": {"O1": -1.26, "O2": -1.28, "O3": -1.24, "O4": -1.14, "O5": -1.29, "O6": -1.25, "O7": -1.21}, "mean_basin_volumes_Å3": {"Gd": 14.6, "V": 8.0, "O": 14.0}}, "ground_state": {"method": "r²SCAN+U", "program": "our DFT code", "energy_above_hull_meV_per_atom": 80, "magnetic_order": "ferrimagnetic", "kind_of_order_is_decided_in_this_method": false}, "notes_on_the_results": {"notes": ["The remaining notes are on the crystal's structure and ground state.", "Another structure of this formula, one from the Materials Project in space group Fd-3m, lies 18 meV per atom below the crystal.", "The magnetic order is undecided, since the lowest states are too close to rank with confidence.", "The gap depends on the order: in r²SCAN+U and on the same k-points, another state, with opposed spins and no net moment, has a gap that is 0.12 eV wider."]}, "run_times": {"this_property": ["Our DFT code, r²SCAN+U single point with Bader charges (22 atoms, 180 k-points, spin-polarised): 3.5 min on 16 vCPUs (AMD EPYC)."]}}